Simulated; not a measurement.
{"formula": "Ba3Rh8B6", "space_group": "Fmmm", "property": "relaxed structure and formation energy", "method": {"name": "r²SCAN", "program": "dft", "known_error": "On alloys and other crystals with few anions or none in our tests, it missed measured formation enthalpies by 0.05 eV per atom and volumes by 1.5% on average. Its competing phases and elements may have used any of our builds. Put on one zero, their energies agreed within 0.13 meV per atom in nine of ten, but about one magnetic run in fifty ended in another state."}, "notes": ["A learned potential took the relaxation's first steps, and DFT finished it. No distortion of lower symmetry was looked for, except any that an order of spins or orbitals brings, so the crystal may be unstable against one.", "The hull is built from a list of measured and predicted phases of these elements, in the same method. Most of those were relaxed by a learned potential and then loosely by DFT, which in a few left the potential's cell as it was.", "In our tests the cohesive energies of 22 transition metals missed by 0.4 eV per atom on average, and a compound carries its elements' errors in proportion.", "The states at the Fermi level are averaged over about 0.1 eV.", "A label such as Ba1 counts that element's sites, in the structure's order.", "The formation energy is relative to bcc Ba, fcc Rh and α-rhombohedral B.", "Our list of phases has no other structure of this formula, so none was compared."], "values": {"formation_energy_eV_per_atom": -0.529, "energy_above_hull_meV_per_atom": 0, "cohesive_energy_eV_per_atom": 5.63, "band_gap_eV": 0.0, "states_at_fermi_level_per_eV_per_atom": 0.27, "unenhanced_sommerfeld_coefficient_mJ_per_K2_per_mol_of_atoms": 0.64, "density_g_per_cm3": 8.65, "volume_Å3_per_atom": 14.68, "magnetic_order": "none", "dimensions_of_bonding": 3, "is_polar": false, "nearest_neighbours_Å": {"Rh–B": 2.16, "Ba–B": 3.09, "Ba–Ba": 3.18}, "neighbours": {"Ba1": "2 Ba at 3.18 Å, 12 Rh (4 at 3.20 and 8 at 3.26 Å) and 4 B at 3.29 Å [2 more B at 3.47 Å]", "Ba2": "8 B (2 at 3.09, 4 at 3.35 and 2 at 3.39 Å), 10 Rh (4 at 3.13, 2 at 3.30 and 4 at 3.41 Å) and 3 Ba (1 at 3.18 and 2 at 3.60 Å)", "Rh1": "4 B at 2.17 Å, 4 Rh (2 at 2.83 and 2 at 2.86 Å) and 4 Ba at 3.13 Å", "Rh2": "4 B at 2.23 Å, 5 Rh (4 at 2.93 and 1 at 2.96 Å) and 4 Ba (2 at 3.20 and 2 at 3.30 Å)", "Rh3": "4 B (2 at 2.16 and 2 at 2.21 Å), 6 Rh at 2.83 to 2.93 Å and 4 Ba (2 at 3.26 and 2 at 3.41 Å)", "B1": "6 Rh (4 at 2.21 and 2 at 2.23 Å) and 2 Ba at 3.29 Å", "B2": "5 Rh (2 at 2.16, 2 at 2.17 and 1 at 2.23 Å) and 4 Ba (1 at 3.09, 2 at 3.35 and 1 at 3.39 Å)"}, "lowest_mixture_of_other_formulas": [{"formula": "BaRh2B2", "space_group": "I4/mmm", "share_of_atoms": 0.508, "formation_energy_eV_per_atom": -0.58, "structure_is_from": "the Materials Project"}, {"formula": "Ba2Rh9B6", "space_group": "R-3m", "share_of_atoms": 0.364, "formation_energy_eV_per_atom": -0.512, "structure_is_from": "our own calculations"}, {"formula": "Ba3Rh7B2", "space_group": "R-3m", "share_of_atoms": 0.128, "formation_energy_eV_per_atom": -0.35, "structure_is_from": "OQMD"}], "energy_above_that_mixture_meV_per_atom": -3}, "structure": {"cell": {"a": 5.666, "b": 10.258, "c": 17.171}, "sites": [["Ba", "4a", 0, 0, 0], ["Ba", "8i", 0, 0, 0.1853], ["Rh", "8f", 0.25, 0.25, 0.25], ["Rh", "8i", 0, 0, 0.4137], ["Rh", "16j", 0.25, 0.25, 0.0836], ["B", "8h", 0, 0.3378, 0], ["B", "16m", 0, 0.171, 0.3336]], "relaxed_in": "r²SCAN", "before_relaxation": {"source": "a guess, made by putting other elements into another crystal's structure, and relaxing or resizing it with learned potentials", "space_group": "Fmmm", "cell": {"a": 5.67, "b": 10.254, "c": 17.17}, "sites": [["Ba", "4a", 0, 0, 0], ["Ba", "8i", 0, 0, 0.1844], ["Rh", "8f", 0.25, 0.25, 0.25], ["Rh", "8i", 0, 0, 0.4119], ["Rh", "16j", 0.25, 0.25, 0.0836], ["B", "8h", 0, 0.3357, 0], ["B", "16m", 0, 0.1699, 0.333]]}}, "notes_on_the_results": {"notes": ["The relaxed crystal is itself among the listed phases, one built by analogy with a form of Sr₃Rh₈B₆.", "No lower state came from starting with parallel spins.", "Its electrons could fill whole bands, but these overlap the next by at least 0.90 eV."]}, "run_times": {"relaxation_and_ground_state": ["The learned potential PET-MAD, first guess at the structure, which DFT may not use (17 atoms): 11 s on 4 vCPUs (AMD EPYC).", "r²SCAN single point, 2 runs (17 atoms): 18 s (160 k-points, light settings) and 20 s (48 k-points, spin-polarised) on 4 vCPUs (AMD EPYC).", "r²SCAN single point, 3 runs (17 atoms): from 11 s (375 k-points) to 12 s (160 k-points, spin-polarised, light settings) on 16 vCPUs (AMD EPYC), summing to 35 s.", "r²SCAN relaxation (17 atoms, 192 k-points, 6 steps): 18 s on 16 vCPUs (AMD EPYC).", "r²SCAN single point with band energies (17 atoms, 192 k-points, bands at 200 k-points): 22 s on 16 vCPUs (AMD EPYC).", "Together these used 23 vCPU-minutes."]}}